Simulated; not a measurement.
{"formula": "Rb2BeSiSe4", "space_group": "Fddd", "property": "band gap", "method": {"name": "HSE06, without phonons or spin–orbit coupling, but for the values that name the coupling", "program": "dft", "known_error": "In our tests on 150 semiconductors to which it gave 1 to 4 eV, HSE06 missed the measured gap by 0.3 eV on average, and was up to about 1 eV too narrow in ionic ones."}, "notes": ["HSE06's band edges were sought on its k-mesh, at points where the ground state's bands lie at or near their edges, and where its own levels pointed to a narrower gap. So a place that symmetry doesn't fix is usually taken from those bands, and is only rough.", "Coordinates of k are in the reciprocal axes of the conventional cell."], "structure": {"origin_choice": 2, "cell": {"a": 5.703, "b": 13.408, "c": 24.153}, "sites": [["Rb", "16g", 0.125, 0.125, 0.3048], ["Be", "8a", 0.125, 0.125, 0.125], ["Si", "8b", 0.125, 0.125, 0.625], ["Se", "32h", 0.1245, 0.2826, 0.4267]], "relaxed_in": "r²SCAN+rVV10", "starting_structure": "a calculated one from the Alexandria database"}, "values": {"band_gap_eV": 3.28, "gap_type": "indirect", "valence_top_at": "Γ", "conduction_bottom_at": "near k = (0.33, 1, 1)", "least_direct_gap_eV": 3.46, "least_direct_gap_at": "near k = (0.6, 0, 0)", "band_gap_with_spin_orbit_eV": 3.28}, "ground_state": {"method": "r²SCAN+rVV10", "program": "dft", "energy_above_hull_meV_per_atom": 12, "band_gap_eV": 2.72, "magnetic_order": "none"}, "notes_on_the_results": {"notes": ["Spin–orbit coupling doesn't change the gap in r²SCAN on this structure, and so is taken not to change HSE06's."]}, "run_times": {"this_property": ["HSE06 single point with band energies (16 atoms, 30 k-points, bands at 7 k-points): 24 s on 32 vCPUs (AMD EPYC).", "r²SCAN single point, 2 runs (16 atoms): 13 s (20 k-points) and 27 s (80 k-points) on 4 vCPUs (Intel Xeon).", "r²SCAN single point with band energies, 2 runs (16 atoms, 20 k-points): 12 s (bands at 59 k-points) and 13 s (bands at 64 k-points) on 16 vCPUs (AMD EPYC).", "r²SCAN+SOC single point with band energies (16 atoms, 20 k-points, with a search for the band edges over many further k-points): 24 s on 16 vCPUs (AMD EPYC).", "Together these used 29 vCPU-minutes.", "Of these, the runs added for a study of the band edges with spin–orbit coupling (methods run: r²SCAN, r²SCAN+SOC) used 16 vCPU-minutes.", "A calculation may also rest on runs that weren't added for it."]}}